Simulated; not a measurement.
{"formula": "BaMo6Se8", "space_group": "R-3", "property": "relaxed structure and formation energy", "method": {"name": "r²SCAN", "program": "dft", "known_error": "On compounds other than oxides and halides in our tests, it missed measured formation enthalpies by 0.06 eV per atom and volumes by 1.6% on average. Its competing phases and elements may have used any of our builds. Put on one zero, their energies agreed within 0.13 meV per atom in nine of ten, but about one magnetic run in fifty ended in another state."}, "notes": ["A learned potential took the relaxation's first steps, and DFT finished it. No distortion of lower symmetry was looked for, except any that an order of spins or orbitals brings, so the crystal may be unstable against one.", "The hull is built from a list of measured and predicted phases of these elements, in the same method. Most of those were relaxed by a learned potential and then loosely by DFT, which in a few left the potential's cell as it was.", "In our tests the cohesive energies of 22 transition metals missed by 0.4 eV per atom on average, and a compound carries its elements' errors in proportion.", "The states at the Fermi level are averaged over about 0.1 eV.", "A label such as Se1 counts that element's sites, in the structure's order.", "The formation energy is relative to bcc Ba, bcc Mo and trigonal Se.", "Our list of phases has no other structure of this formula, so none was compared."], "structure": {"cell": {"a": 9.724, "c": 12.381}, "sites": [["Ba", "3a", 0, 0, 0], ["Mo", "18f", 0.0101, 0.1625, 0.4112], ["Se", "6c", 0, 0, 0.2508], ["Se", "18f", 0.0113, 0.3695, 0.2499]], "relaxed_in": "r²SCAN", "before_relaxation": {"source": "a calculated one from the Alexandria database", "space_group": "R-3", "cell": {"a": 9.741, "c": 12.444}, "sites": [["Ba", "3a", 0, 0, 0], ["Mo", "18f", 0.0109, 0.1646, 0.4103], ["Se", "6c", 0, 0, 0.2507], ["Se", "18f", 0.0104, 0.3694, 0.2495]]}}, "values": {"formation_energy_eV_per_atom": -0.868, "energy_above_hull_meV_per_atom": 8, "cohesive_energy_eV_per_atom": 4.6, "band_gap_eV": 0.0, "states_at_fermi_level_per_eV_per_atom": 0.54, "unenhanced_sommerfeld_coefficient_mJ_per_K2_per_mol_of_atoms": 1.28, "density_g_per_cm3": 6.61, "volume_Å3_per_atom": 22.53, "magnetic_order": "none", "dimensions_of_bonding": 3, "is_polar": false, "nearest_neighbours_Å": {"Mo–Se": 2.51, "Ba–Se": 3.11}, "neighbours": {"Ba": "8 Se (2 at 3.11 and 6 at 3.35 Å) [BaSe₈ cube]", "Mo": "5 Se at 2.51 to 2.83 Å and 4 Mo (2 at 2.66 and 2 at 2.68 Å)", "Se1": "3 Mo at 2.51 Å and 1 Ba at 3.11 Å", "Se2": "4 Mo at 2.59 to 2.83 Å and 1 Ba at 3.35 Å"}, "lowest_mixture_of_other_formulas": [{"formula": "Ba2Mo15Se19", "space_group": "R-3c", "share_of_atoms": 0.923, "formation_energy_eV_per_atom": -0.832, "structure_is_from": "the Materials Project"}, {"formula": "MoSe2", "space_group": "P6_3/mmc", "share_of_atoms": 0.046, "formation_energy_eV_per_atom": -0.746, "structure_is_from": "the Materials Project"}, {"formula": "BaSe", "space_group": "Fm-3m", "share_of_atoms": 0.031, "formation_energy_eV_per_atom": -2.389, "structure_is_from": "the Materials Project"}], "energy_above_that_mixture_meV_per_atom": 8}, "measured": ["Measured: band gap 0 eV (Chevrel, a metal, no gap)."], "notes_on_the_results": {"notes": ["Through its 8 Se, Ba shares edges with 6 Mo, and corners with 18 Mo. Through its 5 Se, Mo shares edges with 1 Ba and 5 Mo, and corners with 3 Ba and 4 Mo (Mo–Se–Mo 125 to 139°).", "The relaxed crystal is itself among the listed phases, one built by analogy with a form of BaMo₆S₈.", "No lower state came from starting with parallel or opposed spins.", "Its Fermi level lies about 0.2 eV below a gap of about 1.2 eV, with 2 holes between them for every 15 atoms."]}, "run_times": {"relaxation_and_ground_state": ["The learned potential PET-MAD, first guess at the structure, which DFT may not use (15 atoms): 10 s on 4 vCPUs (AMD EPYC).", "r²SCAN single point, 3 runs (15 atoms): from 22 s (108 k-points, light settings) to 33 s (32 k-points, spin-polarised) on 4 vCPUs (Intel Xeon), summing to 81 s.", "r²SCAN single point, 9 runs: from 7 s (15 atoms, 250 k-points) to 37 s (15 atoms, 108 k-points, spin-polarised, light settings) on 16 vCPUs, summing to 2.7 min.", "r²SCAN relaxation (15 atoms, 108 k-points, 5 steps): 8 s on 16 vCPUs (AMD EPYC).", "r²SCAN single point with band energies (15 atoms, 128 k-points, bands at 136 k-points): 25 s on 16 vCPUs (Intel Xeon).", "Together these used 58 vCPU-minutes."]}}